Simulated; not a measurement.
{"formula": "La2Ni3Al5", "space_group": "Ibam", "property": "plasma frequency and Fermi velocity", "method": {"name": "r²SCAN", "program": "The DFT code and BoltzTraP2 26.3.1", "known_error": "In our tests on 28 metals, its plasma frequencies missed the measured ones by 13% in the median and were mostly too high, most of all in the magnets Fe and FeSn, at 1.7 and 2.6 times the measured."}, "notes": ["BoltzTraP2 interpolated the bands from 698 irreducible k-points. The sums over the Fermi surface are at 300 K, without spin–orbit coupling. The plasma frequency is Drude's, unscreened. All electrons are taken to have one mean free path λ, which isn't calculated. Correlations that make electrons heavier are left out.", "These are the figures of the magnetic order that is given, and can change much with that order."], "caution": "The crystal's structure or ground state is in some doubt; see the notes after the results.", "values": {"plasma_frequency_eV": 2.36, "rms_fermi_velocity_1e5_m_per_s": 3.26, "resistivity_times_mean_free_path_1e-16_ohm_m2": 31.4, "lowest_plasma_frequency_eV": 1.76, "highest_plasma_frequency_eV": 2.97, "resistivity_times_mean_free_path_along_best_axis_1e-16_ohm_m2": 21.1, "resistivity_times_mean_free_path_along_worst_axis_1e-16_ohm_m2": 53.3, "spin_polarisation_of_current_percent": 1}, "structure": {"cell": {"a": 10.368, "b": 12.479, "c": 5.61}, "sites": [["La", "8j", 0.221, 0.3586, 0], ["Ni", "4a", 0, 0, 0.25], ["Ni", "8j", 0.1007, 0.6396, 0], ["Al", "4b", 0.5, 0, 0.25], ["Al", "8g", 0, 0.2158, 0.25], ["Al", "8j", 0.1591, 0.0888, 0]], "relaxed_in": "r²SCAN", "starting_structure": "a calculated one from the Alexandria database"}, "ground_state": {"method": "r²SCAN", "program": "dft", "energy_above_hull_meV_per_atom": 102, "magnetic_order": "ferromagnetic", "kind_of_order_is_decided_in_this_method": false}, "notes_on_the_results": {"notes": ["The plasma frequency is 2.97 eV along c, 2.19 along b and 1.76 along a, with a root mean square of 2.36.", "The resistivity times λ is 21.1 × 10⁻¹⁶ Ω m² along c, 33.9 along b and 53.3 along a, with a harmonic mean of 31.4.", "The mean plasma frequency is 1.67 eV for the majority spin and 1.66 eV for the minority spin, which add in squares. In these sums the two spins have 0.18 and 0.19 states per eV and atom, with root-mean-square velocities of 3.31 and 3.22 × 10⁵ m/s. With one relaxation time, the current's spin polarisation is 1%, in favour of the majority spin.", "The remaining notes are on the crystal's structure and ground state.", "The magnetic order is undecided, since the lowest states are too close to rank with confidence. DFT often gives a metal weak moments that the real one lacks, so this one's may not be real."]}, "run_times": {"this_property": ["r²SCAN single point with band energies, 8 runs (20 atoms, 320 k-points, spin-polarised): from 63 s (bands at 54 k-points) to 3.0 min (bands at 320 k-points) on 16 vCPUs (Intel Xeon), summing to 15 min.", "BoltzTraP2, band interpolation and Boltzmann transport, 4 runs (20 atoms, 20 bands): from 6 s (54 irreducible k-points) to 8 s (698 irreducible k-points) on 4 vCPUs (AMD EPYC), summing to 26 s.", "Together these used 4.0 vCPU-hours."]}}